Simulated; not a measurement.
{"formula": "AgBr", "space_group": "Fm-3m", "property": "relaxed structure and ground state", "method": {"name": "MS2", "program": "VASP 6.6.1", "in_general": "The crystal is relaxed with density functional theory in VASP, a plane-wave PAW code, using MS2, a meta-GGA functional, with spin. DFT starts from a learned potential's guess (PET-MAD or PET-OMat) where that lies near the starting structure, and from the starting structure too where the guess goes far. A few collinear magnetic orders are tried wherever a moment survives, and the relaxation keeps the starting symmetry unless such an order lowers it. All this is at 0 K, for perfectly ordered crystals, without zero-point energy, spin–orbit coupling, a Hubbard U or long-range dispersion forces. VASP gives the energies, forces and stresses, and our own optimiser moves the atoms and the cell, with the stress corrected for the finite cutoff. In our tests, runs on one structure settled in states up to 0.17 eV per atom apart, and volumes were up to 8% too small."}, "values": {"volume_Å3_per_atom": 23.84, "density_g_per_cm3": 6.54, "formation_energy_eV_per_atom": -0.235, "band_gap_eV": 1.04, "least_direct_gap_eV": 3.06, "magnetic_order": "none"}, "structure": {"cell": {"a": 5.756}, "sites": [["Ag", "4a", 0, 0, 0], ["Br", "4b", 0.5, 0.5, 0.5]], "relaxed_in": "MS2", "starting_structure": "a measured one from the Crystallography Open Database", "before_relaxation": {"space_group": "Fm-3m", "cell": {"a": 5.772}, "sites": [["Ag", "4a", 0, 0, 0], ["Br", "4b", 0.5, 0.5, 0.5]]}}, "measured": ["Measured at an unlisted temperature: a = 5.772 Å (Hull and Keen, Physical Review B, 1999; COD 9011682). The relaxed volume is 0.8% smaller."], "notes_on_the_results": {"notes": ["Relaxed AgBr: space group Fm-3m, 2 atoms in the primitive cell, 23.84 Å³ per atom, 6.54 g/cm³", "Neighbours: Ag has 6 Br at 2.88 Å [AgBr₆ octahedron]. Br has 6 Ag at 2.88 Å.", "Formation energy: −0.235 eV per atom, from fcc Ag (space group Fm-3m) and solid Br₂ (space group Cmce).", "Magnetism: no moments. No lower state came from starting with parallel or opposed spins.", "Band gap (MS2): 1.04 eV, indirect, from L to Γ. The least direct gap is 3.06 eV, at Γ."]}, "run_times": {"this_calculation": ["VASP, MS2 single point, 5 runs: from 19 s (2 atoms, 5×5×5 k-mesh, light settings) to 59 s (4 atoms, 64 k-points, spin-polarised, light settings) on 4 vCPUs, summing to 2.6 min.", "The learned potential PET-OMat, finite-difference Hessian to precondition DFT's relaxation (2 atoms): 10 s on 4 vCPUs (AMD EPYC).", "VASP, MS2 relaxation (2 atoms, 5×5×5 k-mesh, 2 steps): 34 s on 4 vCPUs (Intel Xeon).", "VASP, MS2 single point with band energies (2 atoms, 6×6×6 k-mesh, bands at 57 k-points): 75 s on 4 vCPUs (AMD EPYC).", "Together these used 18 vCPU-minutes."]}}